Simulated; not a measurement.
{"formula": "PrAu2In4", "space_group": "Pnma", "property": "plasma frequency and Fermi velocity", "method": {"name": "r²SCAN", "program": "Our DFT code and BoltzTraP2 26.3.1", "known_error": "In our tests on 28 metals, its plasma frequencies missed the measured ones by 13% in the median and were mostly too high, most of all in the magnets Fe and FeSn, at 1.7 and 2.6 times the measured."}, "notes": ["BoltzTraP2 interpolated the bands from 2838 irreducible k-points. The sums over the Fermi surface are at 300 K, without spin–orbit coupling. The plasma frequency is Drude's, unscreened. All electrons are taken to have one mean free path λ, which isn't calculated. Correlations that make electrons heavier are left out.", "The remaining notes are on the crystal's structure and ground state.", "Pr is calculated as trivalent, with its 4f electrons held in the core, so their moment and levels are left out. Its PAW file is pslibrary's, regenerated with an added f projector that was set by agreement with VASP.", "The ground state's values with spin–orbit coupling are our DFT code's without it, plus the changes that VASP finds in r²SCAN, since our DFT code can't add it with our PAW files that hold 4f electrons in the core."], "structure": {"cell": {"a": 18.565, "b": 4.653, "c": 7.52}, "sites": [["Pr", "4c", 0.1427, 0.25, 0.0275], ["Au", "4c", 0.2159, 0.25, 0.5362], ["Au", "4c", 0.4632, 0.25, 0.7464], ["In", "4c", 0.0652, 0.25, 0.4793], ["In", "4c", 0.3111, 0.25, 0.2382], ["In", "4c", 0.3155, 0.25, 0.8273], ["In", "4c", 0.4651, 0.25, 0.3639]], "relaxed_in": "r²SCAN", "starting_structure": "a measured one from the Crystallography Open Database"}, "values": {"plasma_frequency_eV": 3.16, "rms_fermi_velocity_1e5_m_per_s": 5.62, "resistivity_times_mean_free_path_1e-16_ohm_m2": 29.4, "lowest_plasma_frequency_eV": 2.39, "highest_plasma_frequency_eV": 4.18, "resistivity_times_mean_free_path_along_best_axis_1e-16_ohm_m2": 17.0, "resistivity_times_mean_free_path_along_worst_axis_1e-16_ohm_m2": 49.9}, "ground_state": {"method": "r²SCAN", "program": "our DFT code", "energy_above_hull_meV_per_atom": 7, "magnetic_order_without_4f_moments": "none"}, "notes_on_the_results": {"notes": ["The plasma frequency is 4.18 eV along b, 2.62 along c and 2.39 along a, with a root mean square of 3.16. On their own k-mesh, these sums have 0.28 states per eV and atom at the Fermi level.", "The resistivity times λ is 17.0 × 10⁻¹⁶ Ω m² along b, 43.3 along c and 49.9 along a, with a harmonic mean of 29.4."]}, "run_times": {"this_property": ["Our DFT code, r²SCAN single point with band energies, 16 runs (28 atoms, 80 k-points): from 32 s (bands at 33 k-points) to 2.9 min (bands at 411 k-points) on 16 vCPUs, summing to 29 min.", "BoltzTraP2, band interpolation and Boltzmann transport, 6 runs (28 atoms, 11 bands): from 3 s (33 irreducible k-points) to 65 s (2,838 irreducible k-points) on 4 vCPUs (AMD EPYC), summing to 88 s.", "Together these used 7.8 vCPU-hours."]}}